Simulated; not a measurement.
{"formula": "K4Nb2O7", "space_group": "C2/m", "property": "effective masses", "method": {"name": "r²SCAN without spin–orbit coupling or phonons, as the bare bands' conductivity masses, averaged over each edge's carriers at 300 K", "program": "The DFT code and BoltzTraP2 26.3.1", "known_error": "We have no test on bands as narrow as its holes', whose masses depend strongly on the functional, and whose real carriers often hop as small polarons, while in our tests the electrons' masses of 12 semiconductors were 8% off HSE06's."}, "notes": ["A carrier's mass is the harmonic mean over directions.", "The distance to the next band is the least at one k-point, among the states within 0.1 eV of the edge.", "A density-of-states mass gives the effective density of states at 300 K, and can lie under the conductivity mass where a band isn't parabolic.", "The remaining notes are on the crystal's structure and ground state.", "In a wide-gap oxide of Ti, V, Nb, Ta, Mo or W, the gap in r²SCAN is typically 0 to 15% below the measured edge of absorption, by our tests."], "structure": {"cell": {"a": 10.902, "b": 6.399, "c": 7.361, "beta": 99.61}, "sites": [["K", "2a", 0, 0, 0], ["K", "2c", 0, 0, 0.5], ["K", "4i", 0.3145, 0, 0.3121], ["Nb", "4i", 0.3579, 0, 0.8], ["O", "2b", 0, 0.5, 0], ["O", "4i", 0.206, 0, 0.8724], ["O", "8j", 0.1256, 0.2691, 0.3379]], "relaxed_in": "r²SCAN", "starting_structure": "a calculated one, made by putting other elements into a structure from the Materials Project or the Crystallography Open Database and relaxing it with the learned potential PET-OMat"}, "values": {"electron_mass_mₑ": 0.65, "electron_masses_by_direction_mₑ": {"along b": 0.59, "at 11° from [101]": 0.64, "at 12° from [10−1]": 0.75}, "electron_density_of_states_mass_mₑ": 0.64, "effective_density_of_conduction_states_at_300_K_per_cm3": 1.3e+19, "conduction_bottom_at": "Γ", "distance_to_the_next_conduction_band_eV": 0.43, "hole_mass_mₑ": 5.4, "hole_masses_by_direction_mₑ": {"along b": 4.5, "at 4° from the normal to the bc plane": 5.5, "at 4° from c": 6.6}, "hole_density_of_states_mass_mₑ": 4.3, "effective_density_of_valence_states_at_300_K_per_cm3": 2.2e+20, "valence_top_at": "Γ", "distance_to_the_next_valence_band_eV": 0.1}, "ground_state": {"method": "r²SCAN", "program": "dft", "energy_above_hull_meV_per_atom": 53, "magnetic_order": "none"}, "run_times": {"this_property": ["r²SCAN single point with band energies, 5 runs (13 atoms, 36 k-points): from 11 s (bands at 109 k-points) to 27 s (bands at 320 k-points) on 16 vCPUs (Intel Xeon), summing to 84 s.", "BoltzTraP2, band interpolation and Boltzmann transport (13 atoms, 7 bands, 282 irreducible k-points): 6 s on 4 vCPUs (AMD EPYC).", "Together these used 23 vCPU-minutes."]}}